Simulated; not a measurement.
{"formula": "MgRuGa", "space_group": "Pmmm", "property": "Mössbauer parameters", "of": {"nucleus": "99Ru"}, "method": {"name": "r²SCAN", "program": "dft", "known_error": "In our tests its isomer shifts missed 11 measured ones by 0.06 mm/s on average, of a range of 1.9."}, "notes": ["The parameters are for atoms at rest. Velocities are for the γ ray of 89.4 keV. The coupling is eQVzz, for the excited level's tabulated quadrupole moment Q of +231 mb (Stone, IAEA, INDC(NDS)-0833, 2021).", "The hyperfine field rests on the calculated magnetic order, leaves out its orbital and dipolar parts, which can be as large, and isn't given as a value. In our tests on two oxides, with parallel spins, it was 0.9 and 2.9 times the measured one.", "The isomer shift is against Ru metal, from the density at the nucleus by a straight line that is fitted to the measured shifts of 11 sites. Four of those are complex ions, which we calculated in salts of our own choice. We haven't compared this nucleus's calculated couplings with measured ones.", "The gradients are those of the magnetic state, whose order, uneven filling of the orbitals or slight distortion can give a site a gradient or an asymmetry that the structure's symmetry forbids.", "The remaining notes are on the crystal's structure and ground state.", "r²SCAN can give a metal moments that are too large, or that the real one lacks, and can choose the wrong order."], "caution": "The crystal's structure or ground state is in some doubt; see the notes after the results.", "structure": {"cell": {"a": 2.893, "b": 4.083, "c": 4.625}, "sites": [["Mg", "1a", 0, 0, 0], ["Ru", "1d", 0.5, 0, 0.5], ["Ga", "1g", 0, 0.5, 0.5]], "relaxed_in": "r²SCAN", "starting_structure": "a calculated one from the Alexandria database"}, "values": {"sites": {"Ru": {"isomer_shift_mm_per_s": -0.34, "quadrupole_coupling_mm_per_s": 0.8, "Vzz_1e21_V_per_m2": 10.3, "asymmetry": 0.8, "Vzz_axis": "along c", "contact_hyperfine_field_T": null}}}, "ground_state": {"method": "r²SCAN", "program": "dft", "energy_above_hull_meV_per_atom": 43, "magnetic_order": "antiferromagnetic", "kind_of_order_is_decided_in_this_method": false}, "notes_on_the_results": {"notes": ["At Ru the calculation gives a contact hyperfine field of size 7.2 T.", "By Löwdin's projections, Ru's d orbitals hold 7.78 electrons, and dxy + dx²−y² − (dxz + dyz)/2 − dz² is −0.26, with z along the axis of Vzz. These counts move charge from anions to cations, so they compare only between sites with like neighbours, and to about 0.03 electron. A positive imbalance makes Vzz more positive, but uneven p orbitals, which aren't counted, often outweigh it.", "The remaining notes are on the crystal's structure and ground state.", "Another structure of this formula, one from OQMD in space group Cmcm, lies 14 meV per atom below the crystal.", "The magnetic order is undecided, since the lowest states are too close to rank with confidence.", "The ground state leaves out spin–orbit coupling, which is strong on Ru, and can change or remove the moments, and with them the order and any gap."]}, "run_times": {"this_property": ["r²SCAN single point with electric field gradients, 2 runs (6 atoms, spin-polarised): 30 s (1,728 k-points) and 31 s (3,640 k-points) on 16 vCPUs (Intel Xeon).", "r²SCAN single point (6 atoms, 1,920 k-points, spin-polarised): 49 s on 16 vCPUs (Intel Xeon).", "Together these used 29 vCPU-minutes."]}}